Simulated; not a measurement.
{"formula": "NH4F", "space_group": "P-43m", "property": "band gap", "method": {"name": "HSE06, without phonons or spin–orbit coupling, but for the values that name the coupling", "program": "dft", "known_error": "In our tests on crystals of molecules or rare-gas atoms, HSE06's gap was 2 to 4.6 eV narrower than our G₀W₀'s and 3.8 narrower than one measured band gap, though 0.3 above one edge of absorption."}, "values": {"band_gap_eV": 8.93, "gap_type": "direct", "valence_top_at": "Γ", "conduction_bottom_at": "Γ", "least_direct_gap_eV": 8.93, "band_gap_with_spin_orbit_eV": 8.91}, "structure": {"cell": {"a": 3.241}, "sites": [["N", "1a", 0, 0, 0], ["H", "4e", 0.1847, 0.1847, 0.1847], ["F", "1b", 0.5, 0.5, 0.5]], "relaxed_in": "r²SCAN+rVV10", "starting_structure": "a calculated one from the Materials Cloud three-dimensional crystals database, as copied in the data set Massive Atomic Diversity"}, "ground_state": {"method": "r²SCAN+rVV10", "program": "dft", "energy_above_hull_meV_per_atom": 0, "band_gap_eV": 7.45, "magnetic_order": "none"}, "notes_on_the_results": {"notes": ["The gap with spin–orbit coupling is HSE06's, less the 0.02 eV that the coupling takes from the gap in r²SCAN on this structure."]}, "run_times": {"this_property": ["HSE06 single point with band energies (6 atoms, 128 k-points, bands at 2 k-points): 6 s on 16 vCPUs (AMD EPYC).", "r²SCAN single point, 2 runs (6 atoms): 4 s (256 k-points) and 4 s (1,024 k-points) on 4 vCPUs (AMD EPYC).", "r²SCAN single point with band energies, 2 runs (6 atoms, 256 k-points): 4 s (bands at 2 k-points) and 6 s (bands at 78 k-points) on 4 vCPUs (AMD EPYC).", "r²SCAN+SOC single point with band energies (6 atoms, 256 k-points, with a search for the band edges over many further k-points): 6 s on 4 vCPUs (AMD EPYC).", "Together these used 3.2 vCPU-minutes.", "Of these, the runs added for a study of the band edges with spin–orbit coupling (methods run: r²SCAN, r²SCAN+SOC) used 96 vCPU-seconds.", "A calculation may also rest on runs that weren't added for it."]}}